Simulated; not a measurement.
{"formula": "BaRuIrO6", "space_group": "P312", "property": "lattice thermal conductivity", "of": {"temperature_K": 300}, "method": {"name": "the phonons' Boltzmann equation with three-phonon, four-phonon and isotope scattering but none by spins, and wave-like tunnelling between branches, on forces from r²SCAN", "program": "The DFT code, phono3py 4.13 and FourPhonon 1.3, with our own scripts for the force constants (and the DFT code for the ground state's spin–orbit coupling)", "known_error": "In our test of r²SCAN near 300 K on 44 crystals that are bonded in three dimensions, it lay typically 13% above single crystals' measured values and 50% above polycrystals', and one in ten was off by a factor of 2. None of those was a metal or a magnet, or held hydrogen."}, "notes": ["The crystal is taken as perfectly ordered, and any mixing of its elements on one kind of site, as in a solid solution, would usually lower the conductivity, and greatly if their masses differ widely.", "The conductivity is a mean over directions, for the perfect lattice as it is at 0 K, whether or not that survives to this temperature.", "The force constants were fitted to the forces in 78 randomly displaced supercells, with Born charges found by perturbation theory with PBEsol+U, on the crystal as relaxed in that, with a U of 2.5 eV on Ir and 3.5 eV on Ru.", "The forces are those of the antiferromagnetic state that was calculated, at 0 K. Heat that the spins carry is left out, and so is their scattering of phonons. That scattering would lower the lattice's part, above all where the spins are disordered. In our test at 300 K, MnF₂, MnO and MnTe, and NiO and Fe₂O₃ with a U, came out at 0.7 to 1.4 times their measured conductivities, but Cr₂O₃ at 3.4 times.", "The strongest bonds set the cubic forces' share, which says little of a loosely held atom.", "The carriers' medians are weighted by the heat that each mode carries, and that of the free path needn't be the product of the other two. These medians follow whichever modes still carry the heat, so more scattering can raise them.", "The carriers' speed along a direction is only its part that way, and the figures that name no direction are of the mean.", "Branches are counted from the lowest at each wavevector.", "The phonons' mesh has 1,089 wavevectors, and a listed mode's share of the heat is that of all its equivalent wavevectors together. The modes nearest Γ also stand for the longer waves that the mesh misses, so their shares, and those of the lowest frequencies, depend on the mesh.", "Tunnelling between branches is in the conductivity, and is left out of the shares of the heat and of the medians.", "The heat capacity and the diffusivity too are the vibrations' alone.", "Wavevectors q are in the reciprocal axes of the conventional cell.", "The values leave out spin–orbit coupling.", "The remaining notes are on the crystal's structure and ground state.", "The ground state's two gaps alone don't show whether spin–orbit coupling has inverted the bands.", "With spin–orbit coupling a gap in r²SCAN is usually too narrow, unless the bands are inverted, so it needn't be nearer the real one than the gap without.", "The magnetic orders were compared without spin–orbit coupling, which is strong on Ru and Ir, and can change which is lowest.", "r²SCAN can choose the wrong magnetic order, or give one to a crystal that really has none."], "caution": "Some of these results are doubtful; see the notes after them.", "structure": {"cell": {"a": 5.289, "c": 5.586}, "sites": [["Ba", "1a", 0, 0, 0], ["Ru", "1d", "1/3", "2/3", 0.5], ["Ir", "1f", "2/3", "1/3", 0.5], ["O", "6l", 0.0018, 0.3897, 0.6896]], "relaxed_in": "r²SCAN", "starting_structure": "a calculated one from the Alexandria database"}, "values": {"conductivity_W_per_m_K": 5.3, "conductivity_by_axis_W_per_m_K": {"a": 6.6, "b": 6.6, "c": 2.6}, "isotopically_pure_conductivity_W_per_m_K": 5.3, "conductivity_in_100_nm_grains_W_per_m_K": 4.2, "conductivity_by_axis_within_one_100_nm_grain_W_per_m_K": {"a": 5.3, "b": 5.3, "c": 1.9}, "frequency_below_which_heat_is_carried_in_100_nm_grains_cm-1": {"50%": 69, "90%": 264}, "percent_of_heat_by_the_lowest_three_branches_in_100_nm_grains": 57, "lattice_thermal_diffusivity_mm2_per_s": 2.5, "isochoric_heat_capacity_MJ_per_m3_K": 2.12, "heat_carriers": {"median_free_path_nm": null, "median_speed_km_per_s": 2.3, "median_lifetime_ps": null, "percent_of_heat_capacity_that_carries_half_the_heat": null}, "heat_carriers_along_the_best_direction": {"median_speed_km_per_s": 1.9, "median_lifetime_ps": null, "percent_of_heat_capacity_that_carries_half_the_heat": null}, "heat_carriers_along_the_worst_direction": {"median_speed_km_per_s": 1.4, "median_lifetime_ps": null, "percent_of_heat_capacity_that_carries_half_the_heat": null}, "frequency_below_which_heat_is_carried_cm-1": {"50%": 61, "90%": 242}, "percent_of_heat_by_frequency_cm-1": {"0 to 50": 36, "50 to 100": 33, "100 to 150": 12, "150 to 200": 7, "200 to 250": 2, "250 to 300": 5, "over 300": 4}, "percent_of_heat_by_branch": {"1": 20, "2": 23, "3": 22, "4": 4, "5": 1, "6": 11, "7 to 27": 20}, "modes_that_carry_the_most_heat": [{"branch": 3, "at": "q = (1/11, 0, 0)", "equivalent_wavevectors": 6, "frequency_cm-1": 37, "speed_km_per_s": 5.4, "lifetime_ps": null, "percent_of_heat": null}, {"branch": 3, "at": "q = (1/11, 0, 1/9)", "equivalent_wavevectors": 12, "frequency_cm-1": 43, "speed_km_per_s": 4.8, "lifetime_ps": null, "percent_of_heat": null}, {"branch": 2, "at": "q = (1/11, 0, 1/9)", "equivalent_wavevectors": 12, "frequency_cm-1": 23, "speed_km_per_s": 2.3, "lifetime_ps": null, "percent_of_heat": null}, {"branch": 3, "at": "q = (0, 0, 1/9)", "equivalent_wavevectors": 2, "frequency_cm-1": 25, "speed_km_per_s": 3.6, "lifetime_ps": null, "percent_of_heat": null}, {"branch": 2, "at": "q = (1/11, 1/11, 0)", "equivalent_wavevectors": 6, "frequency_cm-1": 28, "speed_km_per_s": 2.6, "lifetime_ps": null, "percent_of_heat": null}, {"branch": 3, "at": "q = (1/11, 1/11, 0)", "equivalent_wavevectors": 6, "frequency_cm-1": 61, "speed_km_per_s": 4.4, "lifetime_ps": null, "percent_of_heat": null}, {"branch": 1, "at": "q = (1/11, 0, 1/9)", "equivalent_wavevectors": 12, "frequency_cm-1": 20, "speed_km_per_s": 2.8, "lifetime_ps": null, "percent_of_heat": null}, {"branch": 3, "at": "q = (1/11, 0, 2/9)", "equivalent_wavevectors": 12, "frequency_cm-1": 55, "speed_km_per_s": 3.5, "lifetime_ps": null, "percent_of_heat": null}], "heat_capacity_weighted_anharmonic_linewidth_percent_of_frequency": 1.4, "cubic_forces_at_classical_thermal_displacements_percent_of_harmonic": 16, "four_phonon_percent_of_heat_carrying_phonons_scattering": 8, "tunnelling_percent_of_conductivity": 4}, "ground_state": {"method": "r²SCAN", "program": "The DFT code, and the DFT code for spin–orbit coupling, in r²SCAN's locally collinear form", "energy_above_hull_meV_per_atom": 14, "magnetic_order": "antiferromagnetic"}, "notes_on_the_results": {"notes": ["In a piezoelectric crystal single modes' lifetimes are sensitive to the dynamical quadrupoles, which are left out. So the listed modes have no lifetimes or shares of the heat, and only the speed is given for the carriers.", "The conductivity would be 9% higher without four-phonon scattering, and 1% lower in the relaxation-time approximation.", "Our own correction for the longest sound waves, which phono3py's mesh samples poorly, gives 7% of the conductivity.", "The grains' walls are taken to scatter every phonon. The conductivity in grains includes 0.21 W/(m K) of tunnelling, which was calculated again with the walls' scattering added to the modes' widths. The values by axis within one grain include tunnelling.", "Tunnelling isn't calculated again for the mean values without four-phonon scattering and with one isotope of each element, but is held at 0.20 W/(m K).", "By the fitted force constants, the lowest optical mode at Γ is 88 cm⁻¹, moving the atoms mostly perpendicular to c, with 74% of its kinetic energy on Ba and 13% on Ir; and the lowest mode of the waves that double the cell, at L, is 33 cm⁻¹, moving the atoms mostly perpendicular to c, with 39% of its kinetic energy on Ba, 28% on Ir, 18% on O and 15% on Ru. Under 40 cm⁻¹ the fit can be off by tens of cm⁻¹, and can hide a weak instability. A mode can be low because its atoms are heavy, so these shares needn't show which atom is held most loosely.", "A separate calculation of its harmonic spectrum, by frozen waves, found no imaginary mode at its own wavevectors.", "The remaining notes are on the crystal's structure and ground state.", "Without a U, the gap in r²SCAN of a compound with moments on an open d shell can be several times too narrow.", "The two runs' gaps are 0.11 eV with the coupling and 0.57 eV without it. The gap with the coupling is given as it stands, so its difference from the ground state's own gap includes the change of PAW data.", "With spin–orbit coupling, Ir's spin density can point many ways within each atom, and r²SCAN has no unique form for that. The run with it takes the locally collinear form, which follows the spin's direction at each point. The gap and Ir's spin can depend strongly on that choice, and on the code. The projected form, which is the DFT code's default and takes only the spin along one axis, tends to give narrower gaps, and the multicollinear form wider ones. None is known to be the most accurate."]}, "run_times": {"this_property": ["Drawing of randomly displaced supercells: 2 s on 4 vCPUs (AMD EPYC).", "r²SCAN single point, 82 runs (spin-polarised): from 16 s (54 atoms, 12 k-points) to 1.9 min (90 atoms, 12 k-points) on 16 vCPUs, summing to 56 min.", "PBEsol+U single point, 6 runs (18 atoms, spin-polarised): from 11 s (32 k-points, light settings) to 37 s (192 k-points) on 4 vCPUs (AMD EPYC), summing to 2.0 min.", "PBEsol+U search for the lowest filling of the orbitals, 2 runs (18 atoms, 12 k-points, spin-polarised, light settings): 9 to 26 s each on 4 vCPUs (AMD EPYC).", "PBEsol+U relaxation (18 atoms, 75 k-points, spin-polarised, 6 steps): 8 s on 16 vCPUs (AMD EPYC).", "PBEsol+U single point with band energies, 3 runs (18 atoms, 196 k-points, spin-polarised): from 15 s (bands at 12 k-points) to 30 s (bands at 70 k-points) on 16 vCPUs (AMD EPYC), summing to 62 s.", "PBEsol+U DFPT permittivity and Born charges with their ground state (18 atoms, 196 k-points, further k-points of its own for the field's response, spin-polarised): 67 s on 16 vCPUs (AMD EPYC).", "phono3py and FourPhonon, phonon Boltzmann transport with three-phonon scattering and randomly sampled four-phonon processes, after a fit of force constants to given forces (9 atoms, 1,089 three-phonon q-points): 5.5 min on 16 vCPUs (Intel Xeon).", "Together these used 17 vCPU-hours."]}}